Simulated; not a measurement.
{"formula": "RhSbS", "space_group": "P2_13", "property": "Seebeck coefficient against doping and temperature", "of": {"carriers": "holes"}, "method": {"name": "Boltzmann equation at a constant relaxation time, on r²SCAN's bands with spin–orbit coupling", "program": "Our DFT code and BoltzTraP2 26.3.1"}, "notes": ["BoltzTraP2 interpolated the bands from 251 k-points that symmetry leaves distinct, and misses further points near the edges by about 2 meV.", "Each mass is that of one parabolic band with as many holes and the same conductivity or Seebeck coefficient. Those are of the holes alone, and count the undoped crystal's own among them.", "While one sign of carrier conducts, the coefficient depends on how the relaxation time changes with energy, and not on its length. The second set of values has scattering in proportion to the density of states, which in doped crystals missed measurements by more, nearly always falling short, and sometimes had the wrong sign.", "The highest power factor is sought among the dopings of 10¹⁷ to 10²¹ per cm³ that give the coefficient the carriers' own sign, and leave the Fermi level within 0.5 eV of the gap.", "Doping only moves the Fermi level in the static crystal's bands, which is crude at 10²¹ per cm³. Phonon drag and polarons are left out, and whether the crystal can be so doped or so heated isn't calculated."], "caution": "Some of these results are doubtful; see the notes after them.", "structure": {"cell": {"a": 6.07}, "sites": [["Rh", "4a", 0.261, 0.261, 0.261], ["Sb", "4a", 0.6296, 0.6296, 0.6296], ["S", "4a", 0.8674, 0.8674, 0.8674]], "relaxed_in": "r²SCAN", "starting_structure": "a calculated one from the Materials Project"}, "values": {"net_doping_per_cm3": [1e+18, 1e+19, 1e+20, 1e+21], "seebeck_coefficient_microvolt_per_K": {"300 K": [549, 353, 173, 60], "600 K": [659, 461, 270, 111], "900 K": [504, 518, 327, 149]}, "seebeck_coefficient_with_scattering_by_density_of_states_microvolt_per_K": {"300 K": [483, 288, 112, 5], "600 K": [578, 380, 188, 35], "900 K": [543, 439, 246, 73]}, "conductivity_over_relaxation_time_1e18_per_ohm_m_s": {"300 K": [0.061, 0.61, 5.8, 44], "600 K": [0.05, 0.5, 4.8, 37], "900 K": [0.067, 0.4, 3.8, 31]}, "undoped_seebeck_coefficient_microvolt_per_K": {"600 K": 543, "900 K": 294}, "undoped_seebeck_coefficient_with_scattering_by_density_of_states_microvolt_per_K": {"600 K": 798, "900 K": 486}, "undoped_conductivity_over_relaxation_time_1e18_per_ohm_m_s": {"600 K": 0.001, "900 K": 0.048}, "undoped_carriers_of_each_sign_per_cm3": {"600 K": 1.6e+16, "900 K": 8.8e+17}, "fermi_level_below_the_valence_band_top_eV": {"300 K": [-0.1, -0.04, 0.04, 0.18], "600 K": [-0.26, -0.14, -0.02, 0.15], "900 K": [-0.43, -0.28, -0.1, 0.11]}, "conductivity_mass_in_electron_masses": {"300 K": [0.46, 0.46, 0.48, 0.64], "600 K": [0.56, 0.56, 0.58, 0.75], "900 K": [0.72, 0.72, 0.74, 0.9]}, "seebeck_mass_in_electron_masses": {"300 K": [1.5, 1.6, 1.6, 2.0], "600 K": [1.8, 1.8, 1.9, 2.0], "900 K": [1.9, 1.9, 2.0, 2.0]}, "highest_power_factor_over_relaxation_time_1e10_W_per_m_K2_s": {"300 K": 20, "600 K": 50, "900 K": 71}, "doping_at_that_power_factor_per_cm3": {"300 K": 4e+20, "600 K": 5e+20, "900 K": 8e+20}, "seebeck_coefficient_at_that_power_factor_microvolt_per_K": {"300 K": 101, "600 K": 150, "900 K": 168}, "gap_of_these_bands_eV": 1.04}, "ground_state": {"method": "r²SCAN", "program": "our DFT code", "energy_above_hull_meV_per_atom": 0, "magnetic_order": "none"}, "notes_on_the_results": {"notes": ["The undoped crystal's own electrons and holes change the coefficient by 10 μV/K or more up to 10¹⁸ per cm³ at 900 K, and the second set's often at heavier doping and lower temperature too. Those values hang on the gap, and on giving electrons and holes the same relaxation time. r²SCAN usually makes a gap too narrow. HSE06 gives these bands a gap of 1.43 eV.", "The bands have a gap of 1.04 eV, against a gap of 1.10 eV without spin–orbit coupling.", "Within 0.3 eV of their top, the valence bands have maxima at a point near k = (0.38, 0.35, 0) (12 valleys, with one spin), at a point near k = (0.38, 0.35, 0) (12 valleys, with one spin, 0.11 eV lower) and at a point near k = (0.48, 0.38, 0.02) (6 valleys, 0.25 eV lower). Here k is in the reciprocal axes of the conventional cell. Valleys with a barrier of under 15 meV between them count as one. Where the coupling parts the spins, a valley that is named for a point may lie beside it.", "The undoped values hang on the gap, and the coefficient above all on the assumption that electrons and holes have the same relaxation time. At 600 K they hold only for a perfect crystal, since a real one's defects can outnumber so few carriers. At 600 K the coefficient can be tens of μV/K off, since the sums count no state over 18 kT from the Fermi level. At 300 K the gap is too wide for the sums to give them.", "The remaining notes are on the crystal's structure and ground state.", "Only estimates put some other structures of this formula higher, so one may still be lower. They rest partly on a stored DFT result in VASP's r²SCAN+D3, shifted by a fit to the scale of our DFT code's r²SCAN, and partly on a structure that a learned potential relaxed, and DFT didn't.", "Without spin–orbit coupling, a narrow gap in r²SCAN of a compound of Sb, Te, Hg or Tl can be too wide as well as too narrow."], "on_the_method": {"known_error": "In our only tests with gaps over 1 eV in r²SCAN, on three oxides and TiCoSb, whose gaps reach 2.2 eV, it fell short of all 14 measured coefficients, typically by a third."}}, "run_times": {"this_property": ["Our DFT code, r²SCAN+SOC single point with band energies, 3 runs (12 atoms, 54 k-points): from 22 s (bands at 22 k-points) to 78 s (bands at 136 k-points) on 16 vCPUs (AMD EPYC), summing to 2.7 min.", "Our DFT code, r²SCAN+SOC single point with band energies (12 atoms, 54 k-points, bands at 2 k-points): 23 s on 4 vCPUs (AMD EPYC).", "BoltzTraP2, band interpolation and Boltzmann transport (12 atoms, 20 bands, 251 irreducible k-points): 14 s on 4 vCPUs (AMD EPYC).", "BoltzTraP2, band interpolation and search for valleys (12 atoms, 20 bands, 251 irreducible k-points): 11 s on 4 vCPUs (AMD EPYC).", "Together these used 47 vCPU-minutes."]}}